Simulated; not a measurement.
{"formula": "Ca2SnO4", "space_group": "Imma", "property": "lattice thermal conductivity", "of": {"temperature_K": 300}, "method": {"name": "the phonons' Boltzmann equation with three-phonon, four-phonon and isotope scattering, and wave-like tunnelling between branches, on forces from r²SCAN", "program": "The DFT code, phono3py 4.13 and FourPhonon 1.3, with our own scripts for the force constants", "known_error": "In our test of r²SCAN near 300 K on 44 crystals that are bonded in three dimensions, it lay typically 13% above single crystals' measured values and 50% above polycrystals', and one in ten was off by a factor of 2."}, "notes": ["The conductivity is a mean over directions, for the perfect lattice as it is at 0 K, whether or not that survives to this temperature.", "The force constants were fitted to the forces in 100 randomly displaced supercells, with Born charges found by perturbation theory with r²SCAN.", "The strongest bonds set the cubic forces' share, which says little of a loosely held atom.", "The carriers' medians are weighted by the heat that each mode carries, and that of the free path needn't be the product of the other two. These medians follow whichever modes still carry the heat, so more scattering can raise them.", "Branches are counted from the lowest at each wavevector.", "The phonons' mesh has 630 wavevectors, and a listed mode's share of the heat is that of all its equivalent wavevectors together. The modes nearest Γ also stand for the longer waves that the mesh misses, so their shares, and those of the lowest frequencies, depend on the mesh.", "Tunnelling between branches is in the conductivity, and is left out of the shares of the heat and of the medians.", "The crystal is taken as perfectly ordered, and any mixing of its elements on one kind of site, as in a solid solution, would usually lower the conductivity, and greatly if their masses differ widely.", "An element's sites are numbered in the order in which the structure lists them.", "Wavevectors q are in the reciprocal axes of the conventional cell.", "The values leave out spin–orbit coupling.", "The remaining notes are on the crystal's structure and ground state.", "The gap in r²SCAN is typically 20 to 30% too narrow, by our tests."], "structure": {"cell": {"a": 6.474, "b": 6.645, "c": 9.523}, "sites": [["Ca", "4a", 0, 0, 0], ["Ca", "4e", 0, 0.25, 0.6114], ["Sn", "4c", 0.25, 0.25, 0.25], ["O", "8h", 0, 0.0373, 0.2486], ["O", "8i", 0.24, 0.25, 0.0364]], "relaxed_in": "r²SCAN", "starting_structure": "a guess, made by putting other elements into another crystal's structure, and relaxing or resizing it with learned potentials"}, "values": {"conductivity_W_per_m_K": 13, "conductivity_by_axis_W_per_m_K": {"a": 15, "b": 11, "c": 12}, "isotopically_pure_conductivity_W_per_m_K": 13, "conductivity_in_100_nm_grains_W_per_m_K": 7.0, "conductivity_by_axis_within_one_100_nm_grain_W_per_m_K": {"a": 8.5, "b": 6.3, "c": 6.3}, "frequency_below_which_heat_is_carried_in_100_nm_grains_cm-1": {"50%": 87, "90%": 248}, "percent_of_heat_by_the_lowest_three_branches_in_100_nm_grains": 67, "lattice_thermal_diffusivity_mm2_per_s": 5.6, "isochoric_heat_capacity_MJ_per_m3_K": 2.26, "heat_carriers": {"median_free_path_nm": 81, "median_speed_km_per_s": 3.4, "median_lifetime_ps": 20, "percent_of_heat_capacity_that_carries_half_the_heat": 0.95}, "frequency_below_which_heat_is_carried_cm-1": {"50%": 65, "90%": 187}, "percent_of_heat_by_frequency_cm-1": {"0 to 50": 36, "50 to 100": 41, "100 to 150": 10, "150 to 200": 5, "200 to 250": 3, "250 to 300": 2, "over 300": 3}, "percent_of_heat_by_branch": {"1": 25, "2": 33, "3": 23, "4": 1, "5": 3, "6": 2, "7 to 42": 13}, "modes_that_carry_the_most_heat": [{"branch": 3, "at": "q = (1/9, 0, 0)", "equivalent_wavevectors": 2, "frequency_cm-1": 40, "speed_km_per_s": 6.8, "lifetime_ps": 91, "percent_of_heat": 3.3}, {"branch": 2, "at": "q = (1/9, 1/7, 1/5)", "equivalent_wavevectors": 8, "frequency_cm-1": 43, "speed_km_per_s": 3.9, "lifetime_ps": 54, "percent_of_heat": 2.5}, {"branch": 3, "at": "q = (0, 0, 1/5)", "equivalent_wavevectors": 2, "frequency_cm-1": 44, "speed_km_per_s": 6.3, "lifetime_ps": 54, "percent_of_heat": 2.2}, {"branch": 3, "at": "q = (1/9, 0, 1/5)", "equivalent_wavevectors": 4, "frequency_cm-1": 60, "speed_km_per_s": 6.4, "lifetime_ps": 33, "percent_of_heat": 2.2}, {"branch": 2, "at": "q = (1/9, 0, 0)", "equivalent_wavevectors": 2, "frequency_cm-1": 21, "speed_km_per_s": 3.6, "lifetime_ps": 210, "percent_of_heat": 2.2}, {"branch": 2, "at": "q = (1/9, 1/7, 0)", "equivalent_wavevectors": 4, "frequency_cm-1": 34, "speed_km_per_s": 3.7, "lifetime_ps": 92, "percent_of_heat": 2.1}, {"branch": 3, "at": "q = (1/9, 1/7, 1/5)", "equivalent_wavevectors": 8, "frequency_cm-1": 72, "speed_km_per_s": 5.8, "lifetime_ps": 20, "percent_of_heat": 2.0}, {"branch": 3, "at": "q = (0, 1/7, 0)", "equivalent_wavevectors": 2, "frequency_cm-1": 43, "speed_km_per_s": 5.9, "lifetime_ps": 53, "percent_of_heat": 2.0}], "heat_capacity_weighted_anharmonic_linewidth_percent_of_frequency": 1.2, "cubic_forces_at_classical_thermal_displacements_percent_of_harmonic": 17, "four_phonon_percent_of_heat_carrying_phonons_scattering": 3, "tunnelling_percent_of_conductivity": 3}, "ground_state": {"method": "r²SCAN", "program": "dft", "energy_above_hull_meV_per_atom": 77, "magnetic_order": "none"}, "notes_on_the_results": {"notes": ["The conductivity would be 3% higher without four-phonon scattering, and 1% lower in the relaxation-time approximation.", "Our own correction for the longest sound waves, which phono3py's mesh samples poorly, gives 13% of the conductivity.", "The grains' walls are taken to scatter every phonon. The conductivity in grains includes 0.36 W/(m K) of tunnelling, which was calculated again with the walls' scattering added to the modes' widths. The values by axis within one grain include tunnelling.", "By the fitted force constants, the lowest optical mode at Γ is 115 cm⁻¹, with 72% of its kinetic energy on Sn, 17% on Ca (17% on Ca1) and 11% on O; and the lowest mode of the waves that double the cell, at q = (0, 1/2, 1/2), is 62 cm⁻¹, moving the atoms mostly along a, with 59% of its kinetic energy on Sn, 22% on O (13% on O1) and 19% on Ca (10% on Ca1). A mode can be low because its atoms are heavy, so these shares needn't show which atom is held most loosely.", "A separate calculation of its harmonic spectrum, by frozen waves, found no imaginary mode at its own wavevectors.", "The remaining notes are on the crystal's structure and ground state.", "The crystal lies 77 meV per atom above another structure of this formula, a measured one (COD 1529022) in space group Pbam."]}, "run_times": {"this_property": ["Drawing of randomly displaced supercells: 2 s on 4 vCPUs (Intel Xeon).", "r²SCAN single point, 74 runs: from 7 s (70 atoms, 4 k-points) to 17 s (70 atoms, 2×2×2 k-mesh) on 16 vCPUs (AMD EPYC), summing to 13 min.", "r²SCAN single point, 30 runs: from 12 s (42 atoms, 4 k-points) to 23 s (42 atoms, 2×2×2 k-mesh) on 4 vCPUs (AMD EPYC), summing to 9.7 min.", "r²SCAN DFPT permittivity and Born charges with their ground state (14 atoms, 48 k-points, further k-points of its own for the field's response): 9 s on 16 vCPUs (AMD EPYC).", "phono3py and FourPhonon, phonon Boltzmann transport with three-phonon scattering and randomly sampled four-phonon processes, after a fit of force constants to given forces (14 atoms, 630 three-phonon q-points): 5.2 min on 16 vCPUs (AMD EPYC).", "Together these used 5.4 vCPU-hours."]}}